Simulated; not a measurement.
{"formula": "Mg3IrSn3", "space_group": "P6_3/mmc", "property": "Mössbauer parameters", "of": {"nucleus": "119Sn"}, "method": {"name": "r²SCAN", "program": "dft", "known_error": "In our tests its isomer shifts missed 27 measured ones by 0.12 mm/s on average, and its splittings were typically a quarter off, and too large for tin(II)."}, "notes": ["The parameters are for atoms at rest. Velocities are for the γ ray of 23.87 keV. The splitting has the sign of eQVzz, for the excited level's tabulated quadrupole moment Q of −132 mb (Stone, IAEA, INDC(NDS)-0833, 2021).", "The isomer shift is against CaSnO₃ or SnO₂, from the density at the nucleus by a straight line that is fitted to the measured shifts of 27 sites. How well it ranks similar crystals hasn't been tested.", "Spin–orbit coupling is left out, which can move the gradients at and beside Ir and Sn. In our tests it moved some heavy elements' by next to nothing, and Bi's in Bi₂Se₃ by over half.", "The remaining notes are on the crystal's structure and ground state.", "r²SCAN puts grey tin, the reference for Sn, about 0.1 eV per atom too far below white tin, the metal (against the real difference in Mehl et al., arXiv:2010.07168). So a metal's formation energy can be about 0.1 eV too high for each Sn atom, as our fit to measured intermetallics also finds, with a wide scatter. That changes its energy above the hull only where elemental Sn is a competing phase."], "values": {"sites": {"Sn": {"isomer_shift_mm_per_s": 2.28, "quadrupole_splitting_mm_per_s": 0.92, "Vzz_1e21_V_per_m2": -10.2, "asymmetry": 0.78, "Vzz_axis": "at right angles to c (towards a neighbouring Ir)"}}}, "structure": {"cell": {"a": 8.781, "c": 4.471}, "sites": [["Mg", "6h", 0.5579, 0.1158, 0.25], ["Ir", "2c", "1/3", "2/3", 0.25], ["Sn", "6h", 0.1526, 0.3052, 0.25]], "relaxed_in": "r²SCAN", "starting_structure": "a calculated one from the Alexandria database"}, "ground_state": {"method": "r²SCAN", "program": "dft", "energy_above_hull_meV_per_atom": 94, "magnetic_order": "none"}, "notes_on_the_results": {"notes": ["By Löwdin's projections, Sn's valence shell holds 1.65 s and 3.00 p electrons, of which the p orbital along the axis of Vzz holds 1.03 electrons, and the two across it 0.98 each on average. These counts move charge from anions to cations, so they compare only between sites with like neighbours, and to about 0.03 electron. In our tests an imbalance of under 0.2 electron followed the gradient poorly. In a few test crystals an s electron was worth about +3.6 mm/s of shift, and a p electron −0.4."]}, "run_times": {"this_property": ["r²SCAN single point with electric field gradients (14 atoms, 896 k-points): 13 s on 16 vCPUs (AMD EPYC).", "r²SCAN single point with electric field gradients (14 atoms, 396 k-points): 21 s on 4 vCPUs (AMD EPYC).", "r²SCAN single point (14 atoms, 396 k-points): 32 s on 4 vCPUs (AMD EPYC).", "Together these used 7.0 vCPU-minutes."]}}